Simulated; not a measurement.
{"formula": "Sc6AgZn5", "space_group": "Cmmm", "property": "Bader charges", "method": {"name": "r²SCAN, with Bader's analysis of the density", "program": "our DFT code", "known_error": "In our tests on over 100 crystals, our DFT code's and VASP's mean charges of an element differed by 0.01 e in the median, and by about 0.3 e at most, in perchlorates, where our DFT code's match a calculation with all the electrons."}, "notes": ["Sites are numbered by element in the order of the structure's list, and are given only where an element's atoms differ by 0.05 e or more.", "A Bader charge is not an oxidation state: in a salt it's usually smaller, and in an alloy it also counts how the atoms share the space.", "Our own script averages the atoms' charges, and gives any maximum of the density on a bond between two like atoms of a non-metal or metalloid to those atoms.", "Electrons between the atoms, as in an electride, count as an atom's unless the density has a maximum there."], "values": {"mean_charges_e": {"Sc": 1.47, "Ag": -1.67, "Zn": -1.43}, "charges_of_unlike_sites_e": {"Zn1": -1.41, "Zn2": -1.39, "Zn3": -1.47}, "mean_basin_volumes_Å3": {"Sc": 12.3, "Ag": 27.8, "Zn": 24.7}}, "structure": {"cell": {"a": 4.737, "b": 14.203, "c": 6.683}, "sites": [["Sc", "4k", 0, 0, 0.2542], ["Sc", "8n", 0, 0.3317, 0.2522], ["Ag", "2b", 0.5, 0, 0], ["Zn", "2c", 0.5, 0, 0.5], ["Zn", "4i", 0, 0.1672, 0], ["Zn", "4j", 0, 0.1668, 0.5]], "relaxed_in": "r²SCAN", "starting_structure": "a calculated one from the Alexandria database"}, "ground_state": {"method": "r²SCAN", "program": "our DFT code", "energy_above_hull_meV_per_atom": 3, "magnetic_order": "none"}, "run_times": {"this_property": ["Our DFT code, r²SCAN single point with Bader charges (12 atoms, 384 k-points): 49 s on 4 vCPUs (AMD EPYC)."]}}